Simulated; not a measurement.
{"formula": "ZnGa2S4", "space_group": "I-4", "property": "relaxed structure and ground state", "method": {"name": "vdW-DF-cx", "program": "VASP 6.6.1", "in_general": "The crystal is relaxed with density functional theory in VASP, a plane-wave PAW code, using vdW-DF-cx, a nonlocal van der Waals functional, with spin. DFT starts from a learned potential's guess (PET-MAD or PET-OMat) where that lies near the starting structure, and from the starting structure too where the guess goes far. A few collinear magnetic orders are tried wherever a moment survives, and the relaxation keeps the starting symmetry unless such an order lowers it. All this is at 0 K, for perfectly ordered crystals, without zero-point energy, spin–orbit coupling or a Hubbard U. VASP gives the energies, forces and stresses, and our own optimiser moves the atoms and the cell, with the stress corrected for the finite cutoff."}, "values": {"volume_Å3_per_atom": 20.49, "density_g_per_cm3": 3.86, "formation_energy_eV_per_atom": -0.766, "band_gap_eV": 2.34, "least_direct_gap_eV": 2.34, "magnetic_order": "none"}, "structure": {"cell": {"a": 5.264, "c": 10.352}, "sites": [["Zn", "2a", 0, 0, 0], ["Ga", "2b", 0, 0, 0.5], ["Ga", "2c", 0, 0.5, 0.25], ["S", "8g", 0.2348, 0.2585, 0.6329]], "relaxed_in": "vdW-DF-cx", "starting_structure": "a calculated one from the Materials Project", "before_relaxation": {"space_group": "I-4", "cell": {"a": 5.309, "c": 10.415}, "sites": [["Zn", "2a", 0, 0, 0], ["Ga", "2b", 0, 0, 0.5], ["Ga", "2c", 0, 0.5, 0.25], ["S", "8g", 0.2409, 0.2506, 0.6301]]}}, "notes_on_the_results": {"notes": ["Relaxed ZnGa₂S₄: space group I-4, 7 atoms in the primitive cell, 20.49 Å³ per atom, 3.86 g/cm³", "Neighbours: Zn has 4 S at 2.34 Å [ZnS₄ tetrahedron]. Ga1 has 4 S at 2.30 Å [GaS₄ tetrahedron]. Ga2 has 4 S at 2.30 Å [GaS₄ tetrahedron, angles 106 to 116°]. S has 2 Ga at 2.30 Å and 1 Zn at 2.34 Å. The shortest Zn–Ga distance is 3.69 Å and Ga–Ga 3.69 Å.", "Formation energy: −0.766 eV per atom, from hcp Zn (space group P6_3/mmc), α-Ga (space group Cmce) and orthorhombic S₈ (space group Fddd).", "Magnetism: no moments survive from a start with parallel spins.", "Band gap (vdW-DF-cx): 2.34 eV, direct, at Γ."]}, "run_times": {"this_calculation": ["VASP, vdW-DF-cx single point, 2 runs (7 atoms): 26 s (32 k-points, spin-polarised, light settings) and 30 s (128 k-points) on 16 vCPUs (AMD EPYC).", "The learned potential PET-OMat, finite-difference Hessian to precondition DFT's relaxation (7 atoms): 14 s on 4 vCPUs (AMD EPYC).", "VASP, vdW-DF-cx relaxation (7 atoms, 32 k-points, 3 steps): 53 s on 16 vCPUs (AMD EPYC).", "VASP, vdW-DF-cx single point with band energies (7 atoms, 75 k-points, bands at 108 k-points): 63 s on 16 vCPUs (Intel Xeon).", "Together these used 47 vCPU-minutes."]}}